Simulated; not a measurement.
{"material": "amorphous Ge₃₅S₅₀Te₁₅", "nominal_atomic_percent": {"Ge": 35.0, "S": 50.0, "Te": 15.0}, "how_its_cells_were_made": "A learned potential (a NEP) cooled 6 melts of about 100 atoms (starting temperature 1200 K) at 0.7 K/ps, under 0.3 GPa, and another, PET-MAD, annealed them. VASP, in r²SCAN+rVV10 without spin, then relaxed each glass's atoms and volume at 0 K. The melts were cooled under a load, which was chosen to bring six trial glasses near their measured densities. So fast a quench leaves more disorder than a real glass has, and the composition may really crystallise or unmix.", "cell": "Number 2 of 6. One cell's values scatter about the glass's.", "atoms_in_the_cell": {"Ge": 35, "S": 50, "Te": 15}, "structure": {"method": "A learned potential's quench, last relaxed in r²SCAN+rVV10 by our DFT code.", "cubic_cell_side_angstrom": 14.145, "positions_angstrom": {"Ge": [[10.53, 3.9, 9.44], [11.4, 9.55, 9.69], [2.41, 0.76, 9.35], [13.11, 7.67, 12.0], [10.79, 5.03, 12.9], [9.6, 1.88, 6.34], [3.0, 5.3, 1.46], [2.12, 13.68, 3.81], [7.2, 3.59, 5.02], [9.86, 4.62, 3.18], [7.51, 1.39, 10.34], [2.89, 0.17, 0.89], [3.28, 6.39, 8.76], [10.63, 2.09, 1.16], [8.51, 10.67, 8.12], [1.97, 8.03, 14.0], [2.43, 12.48, 6.87], [4.25, 2.53, 3.24], [8.47, 14.06, 13.58], [0.35, 4.65, 9.96], [5.36, 10.51, 7.21], [8.38, 7.39, 13.76], [7.86, 10.46, 1.0], [4.57, 3.27, 10.01], [13.63, 11.83, 5.2], [11.83, 13.35, 13.58], [5.2, 7.99, 0.95], [5.38, 0.93, 0.71], [0.87, 14.06, 12.33], [11.6, 8.03, 1.28], [0.33, 6.84, 3.0], [4.21, 0.1, 10.86], [1.29, 4.77, 5.45], [11.23, 11.83, 2.88], [0.35, 8.06, 8.17]], "S": [[14.13, 13.84, 4.34], [4.3, 2.09, 11.9], [7.68, 3.77, 2.87], [12.27, 6.68, 3.12], [0.78, 8.58, 1.66], [0.81, 8.89, 12.32], [3.82, 9.28, 13.88], [12.6, 6.24, 13.73], [11.39, 2.65, 3.1], [3.47, 2.4, 8.26], [13.24, 12.77, 11.95], [11.81, 3.77, 11.43], [2.61, 12.39, 2.1], [7.4, 1.52, 5.88], [6.2, 13.72, 10.0], [6.56, 9.96, 9.0], [3.94, 5.31, 10.63], [4.06, 6.92, 2.57], [12.57, 12.1, 1.09], [8.27, 9.55, 13.16], [13.19, 6.72, 9.96], [0.89, 0.93, 0.14], [9.42, 7.09, 1.52], [6.75, 3.34, 9.54], [11.45, 9.11, 11.91], [0.86, 1.54, 10.78], [3.82, 11.67, 8.37], [7.9, 1.79, 12.52], [6.39, 9.33, 2.28], [1.29, 7.07, 4.96], [2.17, 1.61, 2.88], [5.61, 0.81, 2.98], [6.32, 6.53, 13.84], [1.55, 5.23, 7.92], [1.03, 13.74, 8.05], [8.16, 12.7, 7.24], [9.05, 0.53, 1.49], [9.9, 12.66, 12.68], [9.4, 10.47, 2.62], [1.02, 4.78, 2.35], [2.49, 5.92, 13.54], [2.43, 8.33, 9.28], [4.38, 3.57, 1.2], [11.94, 1.42, 13.64], [9.22, 6.3, 11.97], [9.65, 3.99, 0.37], [3.64, 13.66, 5.44], [1.38, 10.8, 5.82], [12.72, 10.36, 3.77], [9.85, 11.16, 9.81]], "Te": [[6.43, 12.52, 0.01], [4.43, 8.55, 5.79], [4.53, 4.18, 5.23], [10.76, 13.72, 4.64], [9.82, 1.17, 9.19], [10.5, 7.57, 8.25], [11.77, 12.3, 6.89], [12.91, 3.1, 8.22], [12.67, 4.63, 5.93], [6.86, 11.76, 5.47], [3.01, 12.52, 12.39], [5.47, 6.61, 7.37], [9.31, 4.69, 6.15], [9.23, 9.04, 6.28], [13.67, 10.56, 9.08]]}}, "density": {"method": "The volume that VASP's r²SCAN+rVV10 gave after the learned potential's quench.", "known_error": "It was about 4% under the measured density in 32 chalcogenide glasses and films.", "g_per_cm3": 3.55}, "thermal_conductivity": {"method": "Calculated by the harmonic theory of Allen and Feldman, in r²SCAN+rVV10 without spin, by our plane-wave PAW DFT code. That relaxed the cell's atoms again at its volume, to 0.003 eV/Å, and found its force constants by perturbation theory, at 300 eV and Γ. They were interpolated to 4×4×4 wavevectors. The long-ranged forces of the Born charges are left out in this cell, and the levels there are smeared by 0.05 eV. A mode's diffusivity sums its couplings to the others by the heat flux, and we gave that sum's delta function a Gaussian's standard deviation of 0.51 meV, which is four spacings of the lower half of the modes. The modes have Bose–Einstein statistics, and the structure is frozen at every temperature. Anharmonicity, the long free paths of sound waves, any electrons' heat and a film's interfaces are left out.", "known_error": "It usually reads low, and it failed its check on changes. For about 35 chalcogenide glasses and films at room temperature, it gave a median of about 0.75 of the measured value, and 0.6 to 1.15 for eight in ten. Most bulk selenides read about 0.7, as did Ge₂Sb₂Te₅, the best-measured film, while one laboratory's films and two Te-rich glasses mostly read high. It followed the changes among bulk Ge–Ga–Se glasses, but among like tellurides it did worse than assuming none. Other temperatures are unchecked, and many such glasses soften or crystallise below 600 K.", "at_300_k_w_per_m_k": 0.193, "along_x_y_and_z_at_300_k_w_per_m_k": [0.259, 0.145, 0.173], "by_temperature_w_per_m_k": {"100 K": 0.162, "150 K": 0.177, "200 K": 0.185, "250 K": 0.19, "300 K": 0.193, "400 K": 0.195, "500 K": 0.197, "600 K": 0.198}, "notes_on_the_results": {"cautions": ["Its response to a field was very uneven, or off by over 10% by the program's estimate, so it was run again without the field."]}}, "run_times": ["r²SCAN+rVV10 relaxation, perturbation theory with a field and Allen–Feldman sums in our DFT code (100 atoms): 804 s on 16 vCPUs (AMD EPYC).", "r²SCAN+rVV10 relaxation, perturbation theory and Allen–Feldman sums in our DFT code (100 atoms): 561 s on 16 vCPUs (AMD EPYC)."]}